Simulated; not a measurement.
{"title": "First ligand exchange, on α-cristobalite SiO₂(101) with 4.9 single silanols per nm²: GeCl₄ binds at O–H and loses Cl as HCl, helped by one MeNH₂ from the gas, which leaves bound to the hydrogen halide", "sort": "first ligand exchange", "process": "Steps of this sort occur in a precursor's half-cycle of atomic layer deposition. These molecules and this surface are one of many combinations that were calculated for comparison, and need not be a working process.", "equation": "O–H* + GeCl₄ + MeNH₂ → O–GeCl₃* + MeNH₂·HCl", "notation": "A star marks what is bound to the surface. Energies from the gas include the helping molecule's own adsorption.", "surface": "α-cristobalite SiO₂(101) with 4.9 single silanols per nm²", "molecules": ["GeCl₄, germanium tetrachloride", "MeNH₂, methylamine"], "series": [{"series": "on α-cristobalite SiO₂(101) with 4.9 single silanols per nm²: MCl₄ binds at O–H and loses Cl as HCl, helped by one MeNH₂ from the gas, which leaves bound to the hydrogen halide", "what_changes": "the central atom M", "here": "Ge"}, {"series": "on α-cristobalite SiO₂(101) with 4.9 single silanols per nm²: GeCl₄ binds at O–H and loses Cl as HCl, with or without a helper, whose own adsorption counts in energies from the gas", "what_changes": "the helping molecule", "here": "one MeNH₂ from the gas, which leaves bound to the hydrogen halide"}], "method": {"slab": "The slab was cut from the bulk crystal, with two sheets of tetrahedra. Its lowest layers are held at the bulk's places, and their cut bonds are capped with H. Its top was annealed with the learned potential PET-MAD-S 1.6, and r²SCAN+rVV10 then chose among several forms. The cell has r²SCAN+rVV10's own lattice constants. For this record DFT relaxed all but the 40 held atoms of the slab's 112 (Si₃₂H₁₆O₆₄), in a periodic cell of 12.86 by 12.86 Å at 99° (1.63 nm²) that is 25 Å high. Any DFT that went into making the slab beforehand, as for its lattice constants, was done in our DFT code, another plane-wave PAW code.", "dft": "Plane-wave PAW DFT in VASP 6.6.1, with a cutoff of 500 eV, the Γ point alone, Gaussian smearing of 0.01 eV and a dipole correction. Each gas is one molecule in a box, at the same cutoff. The PAW datasets are VASP's C_GW_new, Cl_h, Ge_d, H_GW, N_GW_new, O_GW_new and Si, whose projectors are applied in real space on slabs. Structures were converged on r²SCAN+rVV10's own forces, to 0.03 eV/Å unless a doubt says otherwise, by our optimiser, in which a learned potential only chooses the next point. Each energy is then a single point from a fresh start, with its total moment held at a whole number. Where a closed shell on a slab had orbitals that polarise easily, or a narrow gap, a start with opposed moments was tried too, and a triplet if that won, if the gap was narrow or, in r²SCAN+rVV10, if one atom had filled and empty levels close together. A molecule with a small gap was tried at other total moments. Other methods began from r²SCAN+rVV10's moments, and on a slab kept an open shell's total. The lowest state is given, and that search can miss a lower one. The values in HSE06-D3(BJ), rev-vdW-DF2 and RPBE are such single points on r²SCAN+rVV10's structures, and not those methods' own minima or saddles. RPBE has no dispersion term, so can put a state that dispersion binds, as it does a large adsorbed molecule, far too high. Short launches in RPBE start each run, seed its spins, and print the charges of r²SCAN+rVV10's orbitals, which they then hold still. Their energies and forces, of which VASP can warn, aren't used.", "search": "Paths were searched with the potential PET-MAD (PET-MAD-S 1.6, learned from r²SCAN without spin), with D3(BJ) added. From 4 choices of reacting atoms it relaxed 224 poses with the bonds half made, tried to climb from 32 of them to saddles, and drove the bonds from 20 other starts, and found 31 paths, repeats included. A second learned potential made 164 further searches for saddles and relaxed 200 poses of the adsorbed gas. 10 of the lowest paths were then tried in DFT. The record gives one that runs downhill from the gas if there is one, and otherwise the lowest, preferring those without side reactions. Each saddle has a negative curvature in DFT, and was followed down on both sides. A lower path, or another reaction altogether, may exist. Any barrier between the gas and the path's start wasn't searched for in DFT.", "clusters": "A value “on a cluster” is the slab's in HSE06-D3(BJ), plus the named method's less HSE06-D3(BJ)'s on CH9Cl4GeNOSi, which is cut from each structure around the reacting atoms, with H on its 3 cut bonds. A gas is its own cluster. Those runs are PySCF's, all-electron and scalar-relativistic (X2C), with density fitting and no counterpoise correction. The functionals are in x2c-TZVPPall with added diffuse functions, and the VV10 and rVV10 terms are evaluated on densities that were converged without them. CCSD(T) is on restricted Hartree–Fock orbitals in x2c-TZVPPall, with a frozen core, and without the empty natural orbitals that MP2 and HSE06 hardly fill. MP2 adds those orbitals and the step to x2c-QZVPPall with diffuse functions, without extrapolating. Whatever the cluster leaves out, such as most of a molecule's binding by dispersion, stays the hybrid's. As a test of the cut, the change from r²SCAN+rVV10 to HSE06-D3(BJ) in the barrier differs by 0.05 eV between cluster and slab, or 16% of that value. In six other cases, ωB97M-V's values on a cluster lay a mean 0.07 eV (6%) from its values on the whole slab in our DFT code, mostly binding more, and 0.19 eV (25%) for one adsorption.", "zero_point_terms": "They are harmonic, from the vibrations of 15 atoms at and around the reacting bonds, with all the others held. Each is for r²SCAN+rVV10's own states, and needn't suit a method whose value is between others. DFT's are from central differences of 0.03 Å, which soften the turning of an X–H, so that a free H₂'s or HF's reads up to about 200i cm⁻¹. "}, "known_errors": ["This sort of step missed our check against measurements. Against 4 measured apparent activation energies, of silanes with silica's OH and of water with Al–CH₃, with zero-point terms added, r²SCAN+rVV10 was off by 0.27 eV on average (31% of their mean size), and too low in 2. On the same structures the error was 0.26 eV (30%) in HSE06-D3(BJ), 0.28 eV (33%) in rev-vdW-DF2, 0.48 eV (56%) in RPBE. Of 5 differences over 0.3 eV between those cases, r²SCAN+rVV10 had the right sign in 3, and was off by 0.45 eV (55%) on average. One reference was measured in supercritical CO₂, and one is our slope through two measured rates. No barrier of a metal precursor, or on a nitride, was checked. As a rough test of energies, one molecule's ligand exchanges in r²SCAN+rVV10 released this share of a whole cycle's measured heat, which includes the film's condensation: 72% for Al₂O₃. These checks, and any counts of repeated searches, are from calculations in our DFT code, another code. On our DFT code's structures for 81 cases, VASP's barriers and energies differed from that code's by a mean 0.016 eV in r²SCAN+rVV10 (1.4% of their mean size), by 0.009 eV or less in HSE06-D3(BJ) and RPBE (under 1%), and by 0.031 eV in rev-vdW-DF2 (3%). In the 38 quickest of 64 cases that were repeated whole, r²SCAN+rVV10's values differed by a median 0.013 eV (1%). But three of those searches ended with another path or site, and had values up to fourfold, or 1.5 eV, apart.", "In 97 random steps of this kind, searched with one potential, a second search with twice the tries found a path more than 0.1 eV lower, or one with no barrier, in 16, where barriers averaged 0.9 eV. Three slower ones hadn't ended, and neither search can find a mechanism that wasn't among its routes.", "In our DFT code, a finer k-mesh moved barriers and reaction energies by under 0.01 eV on average (under 1%), and by 0.17 eV at most.", "Energies are electronic ones, extrapolated to no smearing, with no zero-point, thermal or entropy terms and no spin–orbit coupling. They hold for this slab and coverage, and the slab's size wasn't varied for this case."], "reacting_bonds": {"site_and_mechanism": "at an OH bonded to one Si, with that group's own hydrogen, with MeNH₂ taking the proton", "bonds_to_form": ["Ge113–O105"], "bonds_to_break": ["O105–H109", "Ge113–Cl114"], "pairs_that_the_search_drew_together": ["H109–N119", "H109–Cl114"]}, "outcome": "Two saddles were found on the path. The path's largest rise is from the path's end to the products apart.", "values": [{"quantity": "barrier", "definition": "The energy of saddle 1 less that of the adsorbed complex. It's the path's largest rise from a minimum to a later saddle. The path itself starts 0.14 eV above the latter, and no barrier between those two was calculated.", "eV": {"r²SCAN+rVV10": 0.32, "CCSD(T) on a cluster": 0.49, "HSE06-D3(BJ)": 0.38, "rev-vdW-DF2": 0.32, "RPBE": 0.48, "ωB97M-V on a cluster": 0.41}, "agreement": "The slab's 3 methods with dispersion span 0.06 eV, or 19% of r²SCAN+rVV10's value.", "zero_point_term_to_add_eV": {"r²SCAN+rVV10": 0.02}}, {"quantity": "saddle's energy from the gas", "definition": "The energy of saddle 1 less that of the reactants apart. It's negative where the saddle lies below the gas's level.", "eV": {"r²SCAN+rVV10": -1.09, "CCSD(T) on a cluster": -0.92, "HSE06-D3(BJ)": -1.04, "rev-vdW-DF2": -1.0, "RPBE": 0.36, "ωB97M-V on a cluster": -1.0}, "agreement": "The slab's 3 methods with dispersion agree on the sign, and span 0.09 eV, or 8% of r²SCAN+rVV10's value. RPBE, without dispersion, has the opposite sign to r²SCAN+rVV10.", "zero_point_term_to_add_eV": {"r²SCAN+rVV10": 0.12}}, {"quantity": "reverse barrier", "definition": "The energy of saddle 1 less that of the path's end. It's the largest such rise on the way back from the path's end.", "eV": {"r²SCAN+rVV10": 0.86, "CCSD(T) on a cluster": 0.99, "HSE06-D3(BJ)": 0.91, "rev-vdW-DF2": 0.74, "RPBE": 0.67, "ωB97M-V on a cluster": 0.94}, "agreement": "The slab's 3 methods with dispersion span 0.17 eV, or 20% of r²SCAN+rVV10's value.", "zero_point_term_to_add_eV": {"r²SCAN+rVV10": -0.04}}, {"quantity": "largest rise", "definition": "Each method's own largest rise from one state to a later one, between the reactants and the products, among the states that it calculated. In r²SCAN+rVV10 it's from the path's end to the products apart.", "eV": {"r²SCAN+rVV10": 1.43, "CCSD(T) on a cluster": 1.44, "HSE06-D3(BJ)": 1.39, "rev-vdW-DF2": 1.32, "RPBE": 0.48, "ωB97M-V on a cluster": 1.48}, "agreement": "The slab's 3 methods with dispersion span 0.11 eV, or 8% of r²SCAN+rVV10's value.", "zero_point_term_to_add_eV": {"r²SCAN+rVV10": -0.18}}, {"quantity": "adsorption energy", "definition": "The energy of the adsorbed complex less that of the reactants apart. It's negative where the gas binds, before it reacts. Only places near the reacting sites were searched.", "eV": {"r²SCAN+rVV10": -1.41, "CCSD(T) on a cluster": -1.41, "HSE06-D3(BJ)": -1.43, "rev-vdW-DF2": -1.33, "RPBE": -0.12, "ωB97M-V on a cluster": -1.41}, "agreement": "The slab's 3 methods with dispersion agree on the sign, and span 0.10 eV, or 7% of r²SCAN+rVV10's value. RPBE, without dispersion, has the same sign as r²SCAN+rVV10.", "zero_point_term_to_add_eV": {"r²SCAN+rVV10": 0.1}}, {"quantity": "reaction energy", "definition": "The energy of the products apart less that of the reactants apart. It's negative where the step releases energy. The surface after was relaxed from this path's end, and may not be in its lowest form.", "eV": {"r²SCAN+rVV10": -0.51, "CCSD(T) on a cluster": -0.47, "HSE06-D3(BJ)": -0.56, "rev-vdW-DF2": -0.42, "RPBE": 0.0, "ωB97M-V on a cluster": -0.46}, "agreement": "The slab's 3 methods with dispersion agree on the sign, and span 0.14 eV, or 27% of r²SCAN+rVV10's value.", "zero_point_term_to_add_eV": {"r²SCAN+rVV10": -0.03}}, {"quantity": "reaction energy to the lowest product found", "definition": "The same equation's energy, to the lowest product of a separate search over sites and conformers, which a learned potential proposed and DFT relaxed. No path to that product was calculated. This case's series take this value. Its route or site, before it relaxed: at an OH bonded to one Si, with that group's own hydrogen, with MeNH₂ taking the proton. In it O98 is bonded to Si74 and Ge113; Ge113 is bonded to O98, Cl115, Cl116 and Cl117. It's the lower of the two in r²SCAN+rVV10, but in RPBE the product of the plain reaction energy lies lower.", "eV": {"r²SCAN+rVV10": -0.61, "HSE06-D3(BJ)": -0.66, "rev-vdW-DF2": -0.52, "RPBE": 0.06}, "agreement": "The slab's 3 methods with dispersion agree on the sign, and span 0.14 eV, or 23% of r²SCAN+rVV10's value. RPBE, without dispersion, has the opposite sign to r²SCAN+rVV10."}, {"quantity": "reaction energy before anything leaves", "definition": "The energy of the path's end less that of the reactants apart.", "eV": {"r²SCAN+rVV10": -1.95, "CCSD(T) on a cluster": -1.91, "HSE06-D3(BJ)": -1.95, "rev-vdW-DF2": -1.74, "RPBE": -0.31, "ωB97M-V on a cluster": -1.94}, "agreement": "The slab's 3 methods with dispersion agree on the sign, and span 0.21 eV, or 11% of r²SCAN+rVV10's value. RPBE, without dispersion, has the same sign as r²SCAN+rVV10.", "zero_point_term_to_add_eV": {"r²SCAN+rVV10": 0.16}}, {"quantity": "desorption energy of what leaves", "definition": "The energy of the products apart less that of the path's end. It includes the surface's relaxation afterwards, and no barrier to it was searched for.", "eV": {"r²SCAN+rVV10": 1.43, "CCSD(T) on a cluster": 1.44, "HSE06-D3(BJ)": 1.39, "rev-vdW-DF2": 1.32, "RPBE": 0.32, "ωB97M-V on a cluster": 1.48}, "agreement": "The slab's 3 methods with dispersion agree on the sign, and span 0.11 eV, or 8% of r²SCAN+rVV10's value. RPBE, without dispersion, has the same sign as r²SCAN+rVV10.", "zero_point_term_to_add_eV": {"r²SCAN+rVV10": -0.18}}], "rate_constants": {"about": "log₁₀ of rates in s⁻¹ over one saddle at one site, by harmonic transition-state theory. Each takes its method's energies, and r²SCAN+rVV10's quantum vibrations of the atoms that the zero-point terms cover, with those under 50 cm⁻¹ raised to that. The spread is that of the methods with dispersion. It isn't the whole error, since tunnelling, other paths, anharmonic motion and the other atoms' entropy are left out. None is given where a barrier is too low for the theory, or from a molecule that the method binds by under 3kT. They haven't been checked against measurements, and aren't rates of growth or etching.", "tables": [{"of": "From the adsorbed complex over saddle 1. The molecule can desorb instead, so this doesn't rank gases by how readily they react. The products lie above this saddle, so the whole step can be far slower.", "rates": [{"celsius": 100, "log10_per_second": {"r²SCAN+rVV10": 7.2, "CCSD(T) on a cluster": 5.0, "HSE06-D3(BJ)": 6.3, "rev-vdW-DF2": 7.2, "RPBE": null, "ωB97M-V on a cluster": 6.0}, "spread_in_decades": 2.2}, {"celsius": 200, "log10_per_second": {"r²SCAN+rVV10": 8.1, "CCSD(T) on a cluster": 6.3, "HSE06-D3(BJ)": 7.4, "rev-vdW-DF2": 8.1, "RPBE": null, "ωB97M-V on a cluster": 7.2}, "spread_in_decades": 1.8}, {"celsius": 300, "log10_per_second": {"r²SCAN+rVV10": 8.7, "CCSD(T) on a cluster": 7.2, "HSE06-D3(BJ)": 8.1, "rev-vdW-DF2": 8.7, "RPBE": null, "ωB97M-V on a cluster": 7.9}, "spread_in_decades": 1.5}, {"celsius": 400, "log10_per_second": {"r²SCAN+rVV10": 9.0, "CCSD(T) on a cluster": 7.8, "HSE06-D3(BJ)": 8.6, "rev-vdW-DF2": 9.0, "RPBE": null, "ωB97M-V on a cluster": 8.4}, "spread_in_decades": 1.2}]}, {"of": "Backwards from the path's end over saddle 1. The molecule can desorb instead, so this doesn't rank gases by how readily they react.", "rates": [{"celsius": 100, "log10_per_second": {"r²SCAN+rVV10": 0.8, "CCSD(T) on a cluster": -1.0, "HSE06-D3(BJ)": 0.1, "rev-vdW-DF2": 2.4, "RPBE": 3.3, "ωB97M-V on a cluster": -0.3}, "spread_in_decades": 3.4}, {"celsius": 200, "log10_per_second": {"r²SCAN+rVV10": 3.2, "CCSD(T) on a cluster": 1.7, "HSE06-D3(BJ)": 2.6, "rev-vdW-DF2": 4.4, "RPBE": 5.1, "ωB97M-V on a cluster": 2.3}, "spread_in_decades": 2.7}, {"celsius": 300, "log10_per_second": {"r²SCAN+rVV10": 4.7, "CCSD(T) on a cluster": 3.5, "HSE06-D3(BJ)": 4.2, "rev-vdW-DF2": 5.7, "RPBE": null, "ωB97M-V on a cluster": 4.0}, "spread_in_decades": 2.2}, {"celsius": 400, "log10_per_second": {"r²SCAN+rVV10": 5.8, "CCSD(T) on a cluster": 4.8, "HSE06-D3(BJ)": 5.4, "rev-vdW-DF2": 6.7, "RPBE": null, "ωB97M-V on a cluster": 5.2}, "spread_in_decades": 1.9}]}]}, "notes": ["Where two minima follow each other on the path, the saddle between them wasn't located. They can differ in conformation or in bonding.", "HSE06-D3(BJ)'s exact exchange is on VASP's coarser grid (PRECFOCK = Fast). "], "states": {"about": "All of these are r²SCAN+rVV10's, unless a key names another method. An atom's number is its place in the cell, and a bonded neighbour is any atom within about 1.3 times the sum of the covalent radii, which at a saddle can be a mere contact. Energies count from the surface before the step, with any arriving gas far away. An imaginary wavenumber is from DFT's curvature along a direction that the optimiser's model gave, so its size is roughly a lower limit. Stiff vibrations are the harmonic ones above 1300 cm⁻¹, of the atoms around the reacting bonds alone. A slab's gap and edges are those of the whole thin slab at its k-points, surface states and underside included, so they aren't the material's own. Where a molecule has no bound empty level, its LUMO is a state of its box. The dipole is the whole cell's, and is positive where its positive end is on top. Bader's charges are from VASP's smooth valence density, in basins that critic2 found, and in tests lay up to 0.23 e from those of our DFT code (about 6% of Si's, and 10% of H's). ", "in_order": [{"state": "the surface before the step", "is": "a minimum", "lengths_Å": {"O105–H109": 0.96}, "stiff_vibrations_per_cm": [3772], "bonded_neighbours_Å": {"O105": "H109 0.96, Si81 1.63", "H109": "O105 0.96"}, "bader_charges_e": {"O105": -1.47, "H109": 0.68}, "gap_eV": {"r²SCAN+rVV10": 6.71, "HSE06-D3(BJ)": 7.75}, "band_edges_from_the_vacuum_eV": {"r²SCAN+rVV10": {"highest_filled": -8.31, "lowest_empty": -1.6}, "HSE06-D3(BJ)": {"highest_filled": -9.19, "lowest_empty": -1.44}}, "dipole_e_Å": -0.1}, {"state": "the first arriving gas", "is": "a molecule of GeCl₄", "lengths_Å": {"Ge113–Cl114": 2.12}, "bonded_neighbours_Å": {"Ge113": "Cl117 2.11, Cl115 2.11, Cl116 2.12, Cl114 2.12", "Cl114": "Ge113 2.12"}, "bader_charges_e": {"Ge113": 1.94, "Cl114": -0.48}, "homo_lumo_gap_eV": {"r²SCAN+rVV10": 5.28, "HSE06-D3(BJ)": 6.34}}, {"state": "the second arriving gas", "is": "a molecule of CH₅N", "bonded_neighbours_Å": {"N119": "H124 1.01, H123 1.01, C118 1.46"}, "bader_charges_e": {"N119": -1.16}, "homo_lumo_gap_eV": {"r²SCAN+rVV10": 5.5, "HSE06-D3(BJ)": 6.0}}, {"state": "the adsorbed complex", "is": "a minimum off the path, the lowest that was found with the gas whole, which may lie at another site", "energy_eV": -1.41, "lengths_Å": {"Ge113–Cl114": 2.11, "N119–H110": 1.51, "N119–O106": 2.58}, "bonded_neighbours_Å": {"O106": "H110 1.07, Si82 1.61", "H110": "O106 1.07", "Ge113": "Cl117 2.11, Cl114 2.11, Cl116 2.12, Cl115 2.13", "Cl114": "Ge113 2.11", "N119": "H123 1.02, H124 1.02, C118 1.47"}, "bader_charges_e": {"O106": -1.52, "H110": 0.64, "Ge113": 1.94, "Cl114": -0.47, "N119": -1.22, "sum over the atoms from the gas": 0.12}, "gap_eV": {"r²SCAN+rVV10": 3.91, "HSE06-D3(BJ)": 5.1}, "dipole_e_Å": 0.14}, {"state": "the path's start", "is": "a minimum", "energy_eV": -1.28, "lengths_Å": {"Ge113–O105": 3.85, "O105–H109": 1.07, "Ge113–Cl114": 2.12, "H109–N119": 1.51, "H109–Cl114": 3.87}}, {"state": "saddle 1", "is": "a saddle", "energy_eV": -1.09, "lengths_Å": {"Ge113–O105": 2.66, "O105–H109": 1.48, "Ge113–Cl114": 2.13, "H109–N119": 1.11, "H109–Cl114": 3.24}, "angles_deg": {"H109–O105–Ge113": 96, "Cl114–Ge113–O105": 75}, "bonded_neighbours_Å": {"O105": "Si81 1.59", "H109": "N119 1.11", "Ge113": "Cl116 2.12, Cl114 2.13, Cl117 2.14, Cl115 2.16", "Cl114": "Ge113 2.13", "N119": "H124 1.02, H123 1.02, H109 1.11, C118 1.48"}, "bader_charges_e": {"O105": -1.52, "H109": 0.58, "Ge113": 1.94, "Cl114": -0.48, "N119": -1.26}, "gap_eV": {"r²SCAN+rVV10": 3.81, "HSE06-D3(BJ)": 5.01}, "dipole_e_Å": 0.1}, {"state": "intermediate 1", "is": "a minimum", "energy_eV": -1.92, "lengths_Å": {"Ge113–O105": 1.78, "O105–H109": 2.83, "Ge113–Cl114": 2.43, "H109–N119": 1.03, "H109–Cl114": 3.09}, "bonded_neighbours_Å": {"O105": "Si81 1.62, Ge113 1.78", "H109": "N119 1.03", "Ge113": "O105 1.78, Cl117 2.18, Cl115 2.19, Cl116 2.23, Cl114 2.43", "Cl114": "Ge113 2.43", "N119": "H109 1.03, H124 1.03, H123 1.04, C118 1.48"}, "bader_charges_e": {"O105": -1.44, "H109": 0.52, "Ge113": 2.06, "Cl114": -0.64, "N119": -1.29}, "gap_eV": {"r²SCAN+rVV10": 3.99, "HSE06-D3(BJ)": 5.03}, "dipole_e_Å": 0.04}, {"state": "intermediate 2", "is": "a minimum", "energy_eV": -1.92, "lengths_Å": {"Ge113–O105": 1.78, "O105–H109": 3.07, "Ge113–Cl114": 2.43, "H109–N119": 1.04, "H109–Cl114": 2.95}}, {"state": "saddle 2", "is": "a saddle", "energy_eV": -1.84, "lengths_Å": {"Ge113–O105": 1.76, "O105–H109": 2.58, "Ge113–Cl114": 2.82, "H109–N119": 1.04, "H109–Cl114": 2.12}, "angles_deg": {"H109–O105–Ge113": 91, "Cl114–Ge113–O105": 75}, "bonded_neighbours_Å": {"O105": "Si81 1.63, Ge113 1.76", "H109": "N119 1.04", "Ge113": "O105 1.76, Cl115 2.15, Cl117 2.15, Cl116 2.17", "Cl114": "none", "N119": "H124 1.02, H123 1.03, H109 1.04, C118 1.48"}, "bader_charges_e": {"O105": -1.42, "H109": 0.54, "Ge113": 2.08, "Cl114": -0.71, "N119": -1.27}, "gap_eV": {"r²SCAN+rVV10": 3.88, "HSE06-D3(BJ)": 4.89}, "dipole_e_Å": 0.16}, {"state": "the path's end", "is": "a minimum", "energy_eV": -1.95, "lengths_Å": {"Ge113–O105": 1.75, "O105–H109": 2.66, "Ge113–Cl114": 3.8, "H109–N119": 1.06, "H109–Cl114": 2.0}, "bonded_neighbours_Å": {"O105": "Si81 1.64, Ge113 1.75", "H109": "N119 1.06", "Ge113": "O105 1.75, Cl115 2.11, Cl116 2.12, Cl117 2.13", "Cl114": "none", "N119": "H124 1.02, H123 1.03, H109 1.06, C118 1.48"}, "bader_charges_e": {"O105": -1.41, "H109": 0.55, "Ge113": 2.09, "Cl114": -0.75, "N119": -1.26}, "gap_eV": {"r²SCAN+rVV10": 3.45, "HSE06-D3(BJ)": 4.47}, "dipole_e_Å": 0.19}, {"state": "the surface after the step", "is": "a minimum", "lengths_Å": {"Ge113–O105": 1.74}, "bonded_neighbours_Å": {"O105": "Si81 1.64, Ge113 1.74", "Ge113": "O105 1.74, Cl117 2.10, Cl115 2.12, Cl116 2.12"}, "bader_charges_e": {"O105": -1.43, "Ge113": 2.09}, "gap_eV": {"r²SCAN+rVV10": 4.84, "HSE06-D3(BJ)": 6.17}, "band_edges_from_the_vacuum_eV": {"r²SCAN+rVV10": {"highest_filled": -8.01, "lowest_empty": -3.17}, "HSE06-D3(BJ)": {"highest_filled": -8.94, "lowest_empty": -2.77}}, "dipole_e_Å": 0.05}, {"state": "the leaving gas", "is": "a molecule of CH₆NCl", "lengths_Å": {"H109–N119": 1.34, "H109–Cl114": 1.5}, "bonded_neighbours_Å": {"H109": "N119 1.34, Cl114 1.50", "Cl114": "H109 1.50", "N119": "H124 1.01, H123 1.01, H109 1.34, C118 1.47"}, "bader_charges_e": {"H109": 0.46, "Cl114": -0.66, "N119": -1.17}, "homo_lumo_gap_eV": {"r²SCAN+rVV10": 5.64, "HSE06-D3(BJ)": 5.96}}]}, "structures": {"about": "Positions in Å of the reacting groups and the atoms that hold them, with the vacuum along +z. The slab is periodic in its plane, so two bonded atoms may be printed a cell apart. The minima and saddles are r²SCAN+rVV10's.", "the path's start": "Si81 5.04 12.21 12.80; O105 4.72 11.48 14.19; H109 5.47 10.99 14.77; Ge113 4.16 14.17 16.89; Cl114 2.58 12.78 16.63; Cl115 3.59 15.58 18.36; Cl116 4.57 15.15 15.07; Cl117 5.90 13.16 17.57; C118 5.71 9.55 16.74; N119 6.43 10.23 15.65; H120 5.05 10.26 17.24; H121 5.11 8.75 16.31; H122 6.39 9.12 17.49; H123 6.99 9.56 15.13; H124 7.08 10.91 16.03", "saddle 1": "Si81 5.06 12.23 12.90; O105 4.80 11.65 14.35; H109 5.69 10.63 14.95; Ge113 4.73 13.23 16.50; Cl114 3.34 11.67 16.91; Cl115 4.65 14.32 18.35; Cl116 4.11 14.69 15.09; Cl117 6.83 12.80 16.40; C118 5.95 9.28 16.65; N119 6.37 9.84 15.34; H120 5.94 10.08 17.39; H121 4.94 8.87 16.55; H122 6.64 8.49 16.95; H123 6.38 9.09 14.65; H124 7.31 10.22 15.39", "saddle 2": "Si81 5.13 12.32 12.81; O105 4.95 11.72 14.31; H109 5.53 9.57 15.60; Ge113 4.34 12.46 15.79; Cl114 3.45 9.79 15.88; Cl115 2.30 12.79 16.39; Cl116 4.87 14.54 15.44; Cl117 5.59 11.96 17.46; C118 6.53 8.30 16.89; N119 6.53 9.33 15.82; H120 6.02 8.70 17.76; H121 6.00 7.43 16.51; H122 7.56 8.04 17.13; H123 7.01 8.97 14.98; H124 6.98 10.19 16.13", "the path's end": "Si81 5.13 12.34 12.81; O105 4.95 11.90 14.38; H109 5.23 9.63 15.73; Ge113 4.57 12.96 15.71; Cl114 3.24 9.39 15.74; Cl115 2.56 12.87 16.36; Cl116 4.99 14.98 15.24; Cl117 5.82 12.35 17.32; C118 6.69 8.67 16.88; N119 6.29 9.51 15.73; H120 6.38 9.17 17.80; H121 6.17 7.72 16.80; H122 7.76 8.52 16.86; H123 6.53 9.04 14.85; H124 6.71 10.43 15.76"}, "run_times": ["search for the step's paths with the learned potential PET-MAD and D3(BJ) (124 atoms): 9,091 s on 16 vCPUs (AMD EPYC).", "first guesses at the step's saddles with the learned potential PET-MAD and D3(BJ) (124 atoms): 340 s on 16 vCPUs (Intel Xeon).", "searches for saddles and their ends with a learned potential, and not DFT, 3 runs (124 atoms): 43 to 472 s each on one shared H100.", "relaxations with a learned potential, and not DFT, 2 runs (115 to 124 atoms): 10 to 33 s each on one shared H100.", "checks of the proposed structures with the learned potential PET-MAD and D3(BJ), 2 runs (124 atoms): 40 to 365 s each on 8 vCPUs (AMD EPYC, Intel Xeon).", "search for the lowest product with the learned potential PET-MAD and D3(BJ) (124 atoms): 569 s on 16 vCPUs (AMD EPYC).", "single points of a molecule or a capped cluster in HSE06-D3(BJ), ωB97M-V, r²SCAN+rVV10, in a triple-zeta basis, in PySCF, 10 runs (5 to 18 atoms): 25 to 167 s each on 8 vCPUs (AMD EPYC).", "CCSD(T) of a molecule or a capped cluster in a triple-zeta basis, with MP2 in a quadruple-zeta one, in PySCF, 4 runs (5 to 9 atoms): 13 to 111 s each on 8 vCPUs (AMD EPYC).", "CCSD(T) of a molecule or a capped cluster in a triple-zeta basis, with MP2 in a quadruple-zeta one, in PySCF, 6 runs (9 to 18 atoms): 116 to 1,730 s each on 16 vCPUs (AMD EPYC, Intel Xeon)."]}